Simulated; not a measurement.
{"formula": "CsCd(CO3)2", "space_group": "C2/c", "property": "band gap", "method": {"name": "HSE06, without phonons or spin–orbit coupling", "program": "dft", "known_error": "In our tests HSE06 and r²SCAN disagreed on which magnets are half-metals, as on Co₂MnSi and Co₂FeSi, and we have no test of one spin's gap against measurement."}, "notes": ["HSE06 exaggerates a metal's splitting of the spins, and can make a half-metal of one that really has no such gap, or no moments.", "The calculation keeps the crystal's symmetry, so it could miss a gap that needs orbitals or charges to order, or atoms to pair.", "The remaining notes are on the crystal's structure and ground state.", "r²SCAN can give a metal moments that are too large, or that the real one lacks, and can choose the wrong order."], "caution": "The crystal's structure or ground state is in some doubt; see the notes after the results.", "structure": {"cell": {"a": 9.218, "b": 9.793, "c": 7.634, "beta": 117.17}, "sites": [["Cs", "4e", 0, 0.1076, 0.25], ["Cd", "4e", 0, 0.6452, 0.25], ["C", "8f", 0.21, 0.3942, 0.2197], ["O", "8f", 0.0763, 0.3576, 0.0745], ["O", "8f", 0.1582, 0.1728, 0.7293], ["O", "8f", 0.2138, 0.4992, 0.3218]], "relaxed_in": "r²SCAN", "starting_structure": "a calculated one from the Alexandria database"}, "values": {"band_gap_eV": 0.0, "gap_of_one_spin_eV": 6.28, "sizes_of_the_largest_moments_within_atomic_spheres_μB": {"O": 0.12}}, "ground_state": {"method": "r²SCAN", "program": "dft", "energy_above_hull_meV_per_atom": 89, "band_gap_eV": 0.0, "magnetic_order": "ferromagnetic", "kind_of_order_is_decided_in_this_method": false}, "notes_on_the_results": {"notes": ["It is a half-metal in HSE06: the majority spin has a gap of 6.28 eV, with the Fermi level about 1.2 eV above the gap's lower edge.", "In r²SCAN it is a half-metal too.", "The remaining notes are on the crystal's structure and ground state.", "The crystal's carriers and moments are those of holes in its anions' p bands. A functional without exact exchange spreads such holes too far, and so can a hybrid on the same symmetric structure. A real crystal would probably trap them, on single anions or in bonds between two, and not be a magnetic metal."]}, "run_times": {"this_property": ["HSE06 single point with band energies (20 atoms, 48 k-points, bands at 9 k-points, spin-polarised): 82 s on 16 vCPUs (Intel Xeon)."]}}